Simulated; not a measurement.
{"formula": "Mn3RhSe6", "space_group": "R3", "property": "Bader charges", "method": {"name": "r²SCAN, with Bader's analysis of the density", "program": "our DFT code", "known_error": "In our tests on over 100 crystals, our DFT code's and VASP's mean charges of an element differed by 0.01 e in the median, and by about 0.3 e at most, in perchlorates, where our DFT code's match a calculation with all the electrons."}, "notes": ["A Bader charge is not an oxidation state: in a salt it's usually smaller, and in an alloy it also counts how the atoms share the space.", "Our own script averages the atoms' charges, and gives any maximum of the density on a bond between two like atoms of a non-metal or metalloid to those atoms.", "Electrons between the atoms, as in an electride, count as an atom's unless the density has a maximum there.", "The remaining notes are on the crystal's structure and ground state.", "Without a U, r²SCAN can turn an insulating sulfide or selenide with moments into a metal, as r²SCAN did GaV₄S₈ in our tests, though most such metals had no gap in HSE06 either.", "r²SCAN can give a metal moments that are too large, or that the real one lacks, and can choose the wrong order."], "caution": "The crystal's structure or ground state is in some doubt; see the notes after the results.", "structure": {"cell": {"a": 6.446, "c": 17.123}, "sites": [["Mn", "3a", 0, 0, 0], ["Mn", "3a", 0, 0, 0.191], ["Mn", "3a", 0, 0, 0.4947], ["Rh", "3a", 0, 0, 0.6854], ["Se", "9b", 0.0074, 0.698, 0.5933], ["Se", "9b", 0.0236, 0.3475, 0.7579]], "relaxed_in": "r²SCAN", "starting_structure": "a calculated one from the Alexandria database"}, "values": {"mean_charges_e": {"Mn": 1.18, "Rh": 0.38, "Se": -0.65}, "mean_basin_volumes_Å3": {"Mn": 11.4, "Rh": 15.7, "Se": 25.9}}, "ground_state": {"method": "r²SCAN", "program": "our DFT code", "energy_above_hull_meV_per_atom": 69, "magnetic_order": "ferromagnetic"}, "notes_on_the_results": {"notes": ["The remaining notes are on the crystal's structure and ground state.", "The Mn ions lie on a symmetry axis and, by a rough count from the net moment, may have their d level partly filled, and no run started from a Jahn–Teller distortion that alternates from ion to ion. So r²SCAN could have missed a gap that needs such a distortion, or an order of the orbitals or charges."]}, "run_times": {"this_property": ["Our DFT code, r²SCAN single point with Bader charges (10 atoms, 448 k-points, spin-polarised): 57 s on 16 vCPUs (AMD EPYC)."]}}